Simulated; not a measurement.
{"formula": "RhPt3", "space_group": "Cmmm", "property": "relaxed structure and formation energy", "method": {"name": "r²SCAN", "program": "dft", "known_error": "On alloys and other crystals with few anions or none in our tests, it missed measured formation enthalpies by 0.05 eV per atom and volumes by 1.5% on average. Its competing phases and elements may have used any of our builds. Put on one zero, their energies agreed within 0.13 meV per atom in nine of ten, but about one magnetic run in fifty ended in another state."}, "notes": ["A learned potential took the relaxation's first steps, and DFT finished it. No distortion of lower symmetry was looked for, except any that an order of spins or orbitals brings, so the crystal may be unstable against one.", "The values with spin–orbit coupling rest on a further run, with no atom moved and the spins started along c. All the others leave it out.", "The hull is built from a list of measured and predicted phases of these elements, in the same method. Most of those were relaxed by a learned potential and then loosely by DFT, which in a few left the potential's cell as it was.", "In our tests the cohesive energies of 22 transition metals missed by 0.4 eV per atom on average, and a compound carries its elements' errors in proportion.", "The states at the Fermi level are averaged over about 0.1 eV.", "A label such as Pt1 counts that element's sites, in the structure's order.", "The formation energy is relative to fcc Rh and fcc Pt.", "The magnetic orders were compared without spin–orbit coupling, which is strong on Rh, and can change which is lowest."], "caution": "Some of these results are doubtful; see the notes after them.", "values": {"formation_energy_eV_per_atom": -0.007, "energy_above_hull_meV_per_atom": 18, "cohesive_energy_eV_per_atom": 5.63, "band_gap_eV": 0.0, "states_at_fermi_level_per_eV_per_atom": 1.42, "unenhanced_sommerfeld_coefficient_mJ_per_K2_per_mol_of_atoms": 3.34, "density_g_per_cm3": 19.08, "volume_Å3_per_atom": 14.98, "magnetic_order": "ferromagnetic", "kind_of_order_is_decided_in_this_method": true, "net_moment_μB_per_formula_unit": 1.95, "formation_energy_with_spin_orbit_eV_per_atom": -0.011, "band_gap_with_spin_orbit_eV": 0.0, "states_at_fermi_level_with_spin_orbit_per_eV_per_atom": 1.58, "dimensions_of_bonding": 3, "is_polar": false, "nearest_neighbours_Å": {"Pt–Pt": 2.76, "Rh–Rh": 2.76}, "neighbours": {"Rh": "2 Rh at 2.76 Å and 10 Pt at 2.77 Å [cuboctahedron]", "Pt1": "10 Pt (2 at 2.76 and 8 at 2.77 Å) and 2 Rh at 2.77 Å [cuboctahedron]", "Pt2": "8 Pt (2 at 2.76 and 6 at 2.77 Å) and 4 Rh at 2.77 Å [cuboctahedron]"}, "lowest_mixture_of_other_formulas": [{"formula": "RhPt4", "space_group": "I4/m", "share_of_atoms": 0.625, "formation_energy_eV_per_atom": -0.02, "structure_is_from": "Alexandria"}, {"formula": "RhPt2", "space_group": "Immm", "share_of_atoms": 0.375, "formation_energy_eV_per_atom": -0.028, "structure_is_from": "Alexandria"}], "energy_above_that_mixture_meV_per_atom": 16}, "structure": {"cell": {"a": 5.533, "b": 7.835, "c": 2.764}, "sites": [["Rh", "2a", 0, 0, 0], ["Pt", "2b", 0.5, 0, 0], ["Pt", "4f", 0.25, 0.25, 0.5]], "relaxed_in": "r²SCAN", "before_relaxation": {"source": "a calculated one from the Alexandria database", "space_group": "Cmmm", "cell": {"a": 5.559, "b": 7.88, "c": 2.794}, "sites": [["Rh", "2a", 0, 0, 0], ["Pt", "2b", 0.5, 0, 0], ["Pt", "4f", 0.25, 0.25, 0.5]]}}, "notes_on_the_results": {"notes": ["The crystal lies 18 meV per atom above another structure of this formula, one from the Materials Project in space group I4/mmm. That structure has a formation energy of −0.025 eV per atom and 15.0 Å³ per atom, and is listed with 4 atoms in its primitive cell. On its own mesh of k-points, that structure's gap is zero in r²SCAN.", "DFT often gives a metal weak moments that the real one lacks, so this one's may not be real.", "Spin–orbit coupling's change in the states at the Fermi level is so large that it may come from a sharp peak in the density of states, and is then unreliable.", "Spin–orbit coupling takes its largest spin moment from 0.79 to 0.42 μB."]}, "run_times": {"relaxation_and_ground_state": ["The learned potential PET-MAD, first guess at the structure, which DFT may not use (4 atoms): 12 s on 4 vCPUs (Intel Xeon).", "r²SCAN single point, 21 runs: from 6 s (4 atoms, 540 k-points, light settings) to 29 s (8 atoms, 270 k-points, spin-polarised, light settings) on 4 vCPUs (Intel Xeon), summing to 6.4 min.", "r²SCAN relaxation, 4 runs (4 atoms, 5 steps): from 9 s (600 k-points, spin-polarised) to 36 s (3,456 k-points, spin-polarised) on 16 vCPUs (Intel Xeon), summing to 70 s.", "r²SCAN relaxation (4 atoms, 600 k-points, 5 steps): 9 s on 4 vCPUs (Intel Xeon).", "r²SCAN single point with band energies (4 atoms, 3,456 k-points, bands at 520 k-points, spin-polarised): 36 s on 16 vCPUs (Intel Xeon).", "r²SCAN single point with density of states (4 atoms, 2,662 k-points, spin-polarised): 20 s on 16 vCPUs (Intel Xeon).", "r²SCAN+SOC single point with density of states (4 atoms, 2,662 k-points): 25 s on 16 vCPUs (AMD EPYC).", "Together these used 67 vCPU-minutes."]}}